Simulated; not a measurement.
{"formula": "Fe5Ga3Ge2", "space_group": "Cmcm", "property": "plasma frequency and Fermi velocity", "method": {"name": "r²SCAN", "program": "The DFT code and BoltzTraP2 26.3.1", "known_error": "In our tests on 28 metals, its plasma frequencies missed the measured ones by 13% in the median and were mostly too high, most of all in the magnets Fe and FeSn, at 1.7 and 2.6 times the measured."}, "notes": ["BoltzTraP2 interpolated the bands from 363 irreducible k-points. The sums over the Fermi surface are at 300 K, without spin–orbit coupling. The plasma frequency is Drude's, unscreened. All electrons are taken to have one mean free path λ, which isn't calculated. Correlations that make electrons heavier are left out.", "These are the figures of the magnetic order that is given, and can change much with that order.", "The remaining notes are on the crystal's structure and ground state.", "r²SCAN puts the magnetic metals Cr, Fe and Co too low in energy beside many of their compounds, so one that has been made can seem unstable, most of all where that element is among its competing phases.", "r²SCAN can give a metal moments that are too large, or that the real one lacks, and can choose the wrong order."], "values": {"plasma_frequency_eV": 3.04, "rms_fermi_velocity_1e5_m_per_s": 3.7, "resistivity_times_mean_free_path_1e-16_ohm_m2": 21.3, "lowest_plasma_frequency_eV": 1.91, "highest_plasma_frequency_eV": 4.18, "resistivity_times_mean_free_path_along_best_axis_1e-16_ohm_m2": 12.2, "resistivity_times_mean_free_path_along_worst_axis_1e-16_ohm_m2": 45.6}, "structure": {"cell": {"a": 4.022, "b": 11.946, "c": 11.464}, "sites": [["Fe", "4c", 0, 0.3414, 0.25], ["Fe", "8f", 0, 0.1535, 0.1391], ["Fe", "8f", 0, 0.4701, 0.637], ["Ga", "4a", 0, 0, 0], ["Ga", "8f", 0, 0.3289, 0.0228], ["Ge", "4c", 0, 0.718, 0.25], ["Ge", "4c", 0, 0.9615, 0.25]], "relaxed_in": "r²SCAN", "starting_structure": "a calculated one from the Open Quantum Materials Database"}, "ground_state": {"method": "r²SCAN", "program": "dft", "energy_above_hull_meV_per_atom": 45, "magnetic_order": "antiferromagnetic"}, "notes_on_the_results": {"notes": ["The plasma frequency is 4.18 eV along a, 2.58 along b and 1.91 along c, with a root mean square of 3.04. On their own k-mesh, these sums have 0.36 states per eV and atom at the Fermi level.", "The resistivity times λ is 12.2 × 10⁻¹⁶ Ω m² along a, 27.4 along b and 45.6 along c, with a harmonic mean of 21.3.", "The remaining notes are on the crystal's structure and ground state.", "Against the structure on which the magnetic orders were first compared, the lowest one's relaxation shifts atoms by up to 0.11 Å."]}, "run_times": {"this_property": ["r²SCAN single point with band energies, 5 runs (20 atoms, 324 k-points, spin-polarised): from 83 s (bands at 66 k-points) to 3.1 min (bands at 320 k-points) on 16 vCPUs (AMD EPYC), summing to 12 min.", "BoltzTraP2, band interpolation and Boltzmann transport, 3 runs (20 atoms): from 5 s (20 bands, 147 irreducible k-points) to 8 s (20 bands, 363 irreducible k-points) on 4 vCPUs, summing to 19 s.", "Together these used 3.1 vCPU-hours."]}}